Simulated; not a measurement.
{"formula": "Mg2Ge", "space_group": "Fm-3m", "property": "phonon-limited carrier mobility", "of": {"carriers": "electrons"}, "method": {"name": "An attempt at the Boltzmann equation with all phonons and electron–phonon matrix elements in PBEsol at the structure given", "program": "ABINIT 10.8.3"}, "caution": "Some of these results are doubtful; see the notes after them.", "values": {"drift_mobility_300K_cm2_per_V_s": null}, "structure": {"cell": {"a": 6.367}, "sites": [["Mg", "8c", 0.25, 0.25, 0.25], ["Ge", "4a", 0, 0, 0]], "relaxed_in": "r²SCAN", "starting_structure": "a measured one from the Crystallography Open Database"}, "measured": ["The measured static permittivity is 21.7 (quoted by Shaposhnikov et al., Journal of the Belarusian State University. Physics, 2017).", "The measured electron mobility is 530 cm²/(V s), at 300 K (quoted by Zaitsev et al., Thermoelectrics for Power Generation - A Look at Trends in the Technology, 2016).", "A static permittivity can change greatly with temperature where a phonon is soft.", "Defects scatter too, so a real sample's value tends to lie below a perfect crystal's."], "ground_state": {"method": "r²SCAN", "program": "our DFT code", "energy_above_hull_meV_per_atom": 0, "magnetic_order": "none"}, "notes_on_the_results": {"notes": ["No value is given, since we calculate the scattering in PBEsol, in which this crystal's valence and conduction bands overlap or lie under 0.1 eV apart, or else meet once spin–orbit coupling is added.", "The remaining notes are on the crystal's structure and ground state.", "In r²SCAN, a gap as narrow as this crystal's is often half the real one, or less."], "on_the_method": {"known_error": "It leaves out defects, dopants, polarons and two-phonon scattering, and our tests, in which ten mobilities came out 0.7 to 3.2 times those measured, had no run that failed a check, as this one did."}}, "run_times": {"this_property": ["ABINIT, PBEsol search for band valleys with its ground state (3 atoms): 25 s on 32 vCPUs (AMD EPYC)."]}}